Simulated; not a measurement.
{"formula": "RbTl2TiI6", "space_group": "P1", "property": "electric field gradients and quadrupole couplings", "method": {"name": "r²SCAN+U+rVV10 (U = 1.4 eV on Ti)", "program": "dft", "known_error": "In our tests on 74 crystals, none a known magnet or with a U, 83 quadrupole couplings lay typically 10% from the measured ones, but small ones can be far off, and in four salts with nearly degenerate d orbitals Fe's Mössbauer splittings were mostly 1.6 to 3 times too large."}, "notes": ["The gradients are for atoms at rest. Vzz is the tensor's principal value of largest size. A coupling is the size of eQVzz/h, for the isotope's tabulated quadrupole moment Q (Stone, IAEA, INDC(NDS)-0833, 2021). A site's number counts its element's sites in the structure's order.", "Spin–orbit coupling is left out, which can move the gradients at and beside Tl and I. In our tests it moved some heavy elements' by next to nothing, and Bi's in Bi₂Se₃ by over half.", "We haven't compared a gradient at Tl1 and Tl2 with measurement, so the known error doesn't cover it.", "The gradients are those of the magnetic state, whose order, uneven filling of the orbitals or slight distortion can give a site a gradient or an asymmetry that the structure's symmetry forbids. Where it makes a site's atoms differ, the largest is given. An NQR line leaves out the hyperfine field of that order, which would split it.", "The remaining notes are on the crystal's structure and ground state.", "In our tests on five chlorides and bromides, the gap in r²SCAN with a U was up to 1.5 eV too narrow.", "r²SCAN+U+rVV10 can choose the wrong magnetic order, or give one to a crystal that really has none.", "A U can give moments to a compound with one d electron that really has none, as it does the metal SrVO₃, and VO₂, whose ions really pair.", "With a U, an order of the d orbitals can distort a crystal far more than it really does."], "caution": "Some of these results are doubtful; see the notes after them.", "structure": {"cell": {"a": 8.455, "b": 8.48, "c": 8.514, "alpha": 60.34, "beta": 60.54, "gamma": 60.29}, "sites": [["Rb", "1a", 0, 0, 0], ["Tl", "1a", 0.28, 0.2807, 0.2781], ["Tl", "1a", 0.8006, 0.7991, 0.8039], ["Ti", "1a", 0.4878, 0.4903, 0.4901], ["I", "1a", 0.14, 0.6777, 0.4041], ["I", "1a", 0.2752, 0.6009, 0.8239], ["I", "1a", 0.4004, 0.1438, 0.6775], ["I", "1a", 0.6018, 0.8198, 0.2806], ["I", "1a", 0.6775, 0.4008, 0.1439], ["I", "1a", 0.8218, 0.277, 0.6014]], "relaxed_in": "r²SCAN+U+rVV10 (U = 1.4 eV on Ti)", "starting_structure": "a calculated one from the Alexandria database"}, "values": {"sites": {"Rb": {"Vzz_1e21_V_per_m2": 1.64, "asymmetry": 0.17, "isotope": "87Rb", "quadrupole_coupling_size_MHz": 5.31, "highest_NQR_line_MHz": 2.67}, "Tl1": {"Vzz_1e21_V_per_m2": 3.27, "asymmetry": 0.49}, "Tl2": {"Vzz_1e21_V_per_m2": 6.25, "asymmetry": 0.09}, "Ti": {"Vzz_1e21_V_per_m2": 8.12, "asymmetry": 0.07, "isotope": "49Ti", "quadrupole_coupling_size_MHz": 48.5, "highest_NQR_line_MHz": 10.4}, "I1": {"Vzz_1e21_V_per_m2": 21.1, "asymmetry": 0.55, "Vzz_axis": "towards a neighbouring Ti", "isotope": "127I", "quadrupole_coupling_size_MHz": 352, "highest_NQR_line_MHz": 100}, "I2": {"Vzz_1e21_V_per_m2": 23.1, "asymmetry": 0.27, "Vzz_axis": "towards a neighbouring Ti", "isotope": "127I", "quadrupole_coupling_size_MHz": 385, "highest_NQR_line_MHz": 114}, "I3": {"Vzz_1e21_V_per_m2": 22.0, "asymmetry": 0.66, "Vzz_axis": "towards a neighbouring Ti", "isotope": "127I", "quadrupole_coupling_size_MHz": 366, "highest_NQR_line_MHz": 102}, "I4": {"Vzz_1e21_V_per_m2": 24.6, "asymmetry": 0.32, "Vzz_axis": "towards a neighbouring Ti", "isotope": "127I", "quadrupole_coupling_size_MHz": 409, "highest_NQR_line_MHz": 120}, "I5": {"Vzz_1e21_V_per_m2": 19.7, "asymmetry": 0.88, "Vzz_axis": "towards a neighbouring Ti", "isotope": "127I", "quadrupole_coupling_size_MHz": 328, "highest_NQR_line_MHz": 88.5}, "I6": {"Vzz_1e21_V_per_m2": 24.5, "asymmetry": 0.46, "Vzz_axis": "towards a neighbouring Ti", "isotope": "127I", "quadrupole_coupling_size_MHz": 407, "highest_NQR_line_MHz": 118}}}, "ground_state": {"method": "r²SCAN+U+rVV10", "program": "dft", "energy_above_hull_meV_per_atom": 59, "magnetic_order": "ferromagnetic", "kind_of_order_is_decided_in_this_method": false}, "notes_on_the_results": {"notes": ["By Löwdin's projections, I2's p orbital along the axis of Vzz holds 1.71 electrons, and the two across it 1.85 each on average; I4's p orbital along the axis of Vzz holds 1.70 electrons, and the two across it 1.85 each on average; I6's p orbital along the axis of Vzz holds 1.70 electrons, and the two across it 1.85 each on average. These counts move charge from anions to cations, so they compare only between sites with like neighbours, and to about 0.03 electron. In our tests an imbalance of under 0.2 electron followed the gradient poorly.", "Where the asymmetry is near 1, Vzz's sign and axis say little.", "The remaining notes are on the crystal's structure and ground state.", "The crystal's structure is within 0.1 Å of space group R3.", "The crystal's relaxation began in space group R3 with 10 atoms in the primitive cell, and didn't keep that symmetry.", "The magnetic order is undecided, since the lowest states are too close to rank with confidence. The spins lie 8.5 Å or more apart and hardly couple, so they would be paramagnetic at all but the lowest temperatures.", "The gap depends on the order: in r²SCAN+U+rVV10 and on the same k-points, another state, with opposed spins and no net moment, has a gap that is 0.13 eV wider.", "The electrons with a U may settle in several states, and this is the lowest that a search found in this cell."]}, "run_times": {"this_property": ["r²SCAN+U+rVV10 single point with electric field gradients (10 atoms, 120 k-points, spin-polarised): 2.6 min on 16 vCPUs (Intel Xeon).", "r²SCAN+U+rVV10 single point (10 atoms, 120 k-points, spin-polarised): 3.4 min on 16 vCPUs (Intel Xeon).", "Together these used 95 vCPU-minutes."]}}